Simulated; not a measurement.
{"formula": "MgNiP2O7", "space_group": "C2", "property": "orbital make-up of the electronic states", "method": {"name": "r²SCAN+U (U = 2.4 eV on Ni), with Löwdin's projections of the states", "program": "our DFT code", "known_error": "In our tests on eleven compounds of Cr to Ni, VASP's U, which acts on other orbitals than our DFT code's, gave the d states 1 to 9 points more of the valence edge, in one made the lowest empty state another band's, and moved the d states' centre up by up to 0.4 eV and the anion's p down by up to 0.6 in the five where those were compared, while another choice of orbitals often changes a share by 10 to 60% of itself."}, "notes": ["Our DFT code projects the states on free atoms' orbitals, made orthogonal by Löwdin's method, and our own script averages over energy, so counts and shares are approximate.", "A shell's centre is the mean energy of the middle 80% of its filled states, over all its element's atoms, and its marks are the means around their 10% and 90% points. Its count includes its share of the bonds, so a formally empty shell has one too.", "What a shell has below the lowest energy that is counted, as in the 2s bands of N, O and F, is left out, so its count can be short.", "Energies are from the valence-band top, and states are counted down to −12 eV. A shell may have gaps between its marks, so its centre is a mean and needn't be a level. Weight in a distant band can pull a mark far out, and the centre too.", "The U lowers the filled states of the shell that it acts on and raises the empty ones, so these figures depend on its size.", "The shares of the highest filled and the lowest empty state are means over any states that are degenerate with them. Those within 0.3 eV can differ, since a flatter band nearby can outweigh that state.", "The rest of the states lies in shells that aren't named, such as most elements' outer s, or in no orbital, as between the atoms. Most metals' empty p shells aren't projected on, so their neighbours' counts and shares take in part of that weight.", "The remaining notes are on the crystal's structure and ground state.", "In our tests on oxides of divalent Mn or Ni, the gap in r²SCAN with a U was mostly too narrow, by up to 1.8 eV.", "r²SCAN+U can choose the wrong magnetic order, or give one to a crystal that really has none."], "structure": {"cell": {"a": 6.446, "b": 8.27, "c": 4.492, "beta": 103.3}, "sites": [["Mg", "2a", 0, 0, 0], ["Ni", "2a", 0, 0.3737, 0], ["P", "4c", 0.2197, 0.692, 0.407], ["O", "2b", 0, 0.7093, 0.5], ["O", "4c", 0.12, 0.1867, 0.2854], ["O", "4c", 0.2216, 0.5372, 0.2256], ["O", "4c", 0.2333, 0.8433, 0.2179]], "relaxed_in": "r²SCAN+U (U = 2.4 eV on Ni)", "starting_structure": "a calculated one from the Materials Project"}, "values": {"filled_shells": {"Ni 3d": {"electrons_per_atom": 8.2, "centre_eV": -2.14, "lower_mark_eV": -4.8, "upper_mark_eV": -0.5}, "P 3p": {"electrons_per_atom": 1.1, "centre_eV": -5.69, "lower_mark_eV": -9.8, "upper_mark_eV": -2.5}, "O 2p": {"electrons_per_atom": 5.1, "centre_eV": -3.12, "lower_mark_eV": -6.9, "upper_mark_eV": -0.5}}, "shares_within_0.3_eV_of_the_valence_band_top_percent": {"O 2p": 77, "Ni 3d": 21, "the rest": 2}, "shares_within_0.3_eV_of_the_conduction_band_bottom_percent": {"Ni 3d": 87, "O 2p": 8, "P 3p": 1, "the rest": 4}, "shares_of_the_highest_filled_state_percent": {"O 2p": 73, "Ni 3d": 26, "the rest": 1}, "shares_of_the_lowest_empty_state_percent": {"Ni 3d": 88, "O 2p": 6, "P 3p": 2, "the rest": 4}}, "ground_state": {"method": "r²SCAN+U", "program": "our DFT code", "energy_above_hull_meV_per_atom": 7, "magnetic_order": "antiferromagnetic"}, "run_times": {"this_property": ["Our DFT code, r²SCAN+U single point with density of states (22 atoms, 75 k-points, 847-point k-mesh for the density of states, spin-polarised): 72 s on 16 vCPUs (AMD EPYC)."]}}